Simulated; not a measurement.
{"formula": "Ag3PdSc3O8", "space_group": "C2/m", "property": "elastic stiffness", "method": {"name": "r²SCAN, from the stresses under strains of about 1% with the atoms relaxed, at 0 K", "program": "dft", "known_error": "In our tests of r²SCAN on semiconductors and insulators without moments, the bulk modulus was typically 6% from the measured one (167 crystals), and the shear modulus 4%, mostly too high (57)."}, "notes": ["The constants are the independent ones, in Voigt's notation, with x along a and y in the plane of a and b.", "The first three moduli are a polycrystal's, as Hill's means of Reuss's and Voigt's bounds, and they give the sound speeds and the Debye temperature. The hydrostatic bulk modulus is a single crystal's, in the limit of zero pressure. The minimum conductivity is Cahill's estimate of what vibrations alone would carry in the same solid fully disordered, at high temperature, and isn't the crystal's.", "An elastically stable crystal can still have unstable vibrations.", "The remaining notes are on the crystal's structure and ground state.", "r²SCAN puts Cu's and Ag's filled d levels too high, so such a compound's gap is typically 0.8 to 1.5 eV too narrow, and can close."], "caution": "Some of these results are doubtful; see the notes after them.", "structure": {"cell": {"a": 10.95, "b": 6.285, "c": 7.523, "beta": 124.53}, "sites": [["Ag", "2a", 0, 0, 0], ["Ag", "4e", 0.25, 0.25, 0], ["Pd", "2d", 0, 0.5, 0.5], ["Sc", "2c", 0, 0, 0.5], ["Sc", "4f", 0.25, 0.25, 0.5], ["O", "4i", 0.0998, 0, 0.3344], ["O", "4i", 0.4004, 0, 0.6601], ["O", "8j", 0.1451, 0.2582, 0.6685]], "relaxed_in": "r²SCAN", "starting_structure": "a calculated one from the Alexandria database"}, "values": {"bulk_modulus_GPa": 104, "shear_modulus_GPa": 30.4, "young_modulus_GPa": 83.2, "poisson_ratio": 0.37, "elastically_stable": true, "elastic_constants_GPa": {"C11": 198, "C12": 62.1, "C13": 66.9, "C22": 205, "C23": 67.5, "C33": 255, "C44": 8.1, "C55": 7.2, "C66": 67.7, "C15": -9.4, "C25": -6.3, "C35": -24.1, "C46": -0.5}, "density_g_per_cm3": 5.4, "hydrostatic_bulk_modulus_GPa": 91.7, "bulk_modulus_bounds_GPa": [91.7, 117], "shear_modulus_bounds_GPa": [13.5, 47.4], "universal_anisotropy_index": 13, "bulk_over_shear_modulus": 3.43, "young_moduli_along_x_y_z_GPa": [168, 176, 160], "linear_compressibilities_along_x_y_z_per_TPa": [3.7, 3.03, 4.19], "longitudinal_sound_speed_km_per_s": 5.18, "transverse_sound_speed_km_per_s": 2.38, "mean_sound_speed_km_per_s": 2.68, "debye_temperature_K": 329, "minimum_lattice_thermal_conductivity_W_per_m_K": 0.94}, "ground_state": {"method": "r²SCAN", "program": "dft", "energy_above_hull_meV_per_atom": 70, "magnetic_order": "none"}, "notes_on_the_results": {"notes": ["The crystal is so anisotropic that its polycrystal's shear modulus, and what follows from that, is only a rough guide."]}, "run_times": {"this_property": ["r²SCAN relaxation in a fixed cell for the elastic constants, 9 runs (15 atoms, 100 k-points): from 6 s (1 step) to 16 s (4 steps) on 16 vCPUs (AMD EPYC), summing to 92 s."]}}